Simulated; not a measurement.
{"material": "amorphous Ge₁₅Sb₁₁Te₄₆Se₂₈", "family": "selector and phase-change alloys", "design": {"base": "Te", "second": "Sb", "second_percent": 11, "third": "Se", "third_percent": 28, "fourth": "Ge", "fourth_percent": 15}, "nominal_atomic_percent": {"Ge": 15.0, "Sb": 11.0, "Se": 28.0, "Te": 46.0}, "method": "One cell of this glass, which learned potentials quenched from the melt and DFT then relaxed. One cell's values scatter about the glass's. The melts were cooled under a load, which was chosen to bring six trial glasses near their measured densities. So fast a quench leaves more disorder than a real glass has, and the composition may really crystallise or unmix. VASP then calculated the cells in r²SCAN+rVV10 at one k-point, without spin. A cell counts as relaxed if no force is over 0.15 eV/Å. A learned potential proposes how the ions follow a strain or a field, and directions in which it slides are pinned. That can leave one cell's modulus a fifth too high. The moduli are Voigt's averages, an upper bound. Neighbours are counted within 0.4 Å of the sum of their covalent radii but not across four-membered rings, and their means are over the atoms. The mean bond length averages each kind of bond's median. The formation energy is from the elements' crystals and molecules, whose runs had their own cutoff and k-meshes, with no correction. The electrons' responses are plain r²SCAN's. The spectrum is of independent electrons on a finer mesh, with the empty bands raised by HSE06's shift. Tauc's line is fitted where α is 100,000 to 400,000 per cm. The index is at 1550 nm, from that spectrum alone. The index leaves out the defects' absorption, below the Tauc gap or under 0.25 eV in r²SCAN. A nearly gapless cell's index can be a fifth from the others'.", "check_against_measurements": {"summary": "Against measurements on chalcogenide films and glasses, this method's mean error, and its root-mean-square error in a change, were: density 3% low and 4% (32 cases, and 1 with no value); Young's modulus 14% low and 20% (32 cases); index 7% high and 11% (18 cases); dielectric constant κ 4% high and 24% (8 cases, and 2 with no value); Tauc gap 22% low and 29% (27 cases). Over amorphous materials of all sorts, they were 1% high and 2% for 50 bond lengths, and 1% high and 13% for 53 coordination numbers. Between like materials the Tauc gap did no better than predicting no change. There were too few cases to judge dielectric constant κ. No formation energy or thermal conductivity was compared.", "properties": {"density": {"bar": "met", "least_change_taken_as_resolved": "10%"}, "Young's modulus": {"bar": "missed, with an error in a change of 20%, against a bar of 13% and 44% for predicting no change", "least_change_taken_as_resolved": "22%"}, "refractive index": {"bar": "missed, with an error in a change of 11%, against a bar of 3.5% and 22% for predicting no change", "least_change_taken_as_resolved": "13%"}, "mean bond length": {"bar": "missed, with an error in a change of 2.7% among films, against a bar of 2% and 22% for predicting no change", "least_change_taken_as_resolved": "4%"}, "mean coordination number": {"bar": "missed, with an error in a change of 13% (15% among films), against a bar of 10% and 69% for predicting no change", "least_change_taken_as_resolved": "17%"}}, "failed": {"Tauc gap, between like materials": "an error in a change of 29%, against a bar of 9% and 24% for predicting no change"}}, "atoms_in_the_cell": {"Ge": 15, "Sb": 12, "Se": 29, "Te": 47}, "density_g_per_cm3": 5.192, "youngs_modulus_gpa": 18.705, "mean_coordination": 2.447, "mean_bond_length_angstrom": 2.638, "formation_energy_ev_per_atom": -0.042, "bulk_modulus_gpa": 14.989, "shear_modulus_gpa": 7.239, "failures": [], "structure_from_the_learned_potential": {"cubic_cell_side_angstrom": 15.034, "positions_angstrom": {"Ge": [[13.885, 4.028, 2.191], [5.831, 5.122, 7.25], [3.46, 6.366, 10.158], [9.421, 11.411, 9.469], [3.866, 11.68, 4.085], [1.205, 2.517, 14.868], [12.441, 11.121, 7.469], [3.398, 0.987, 2.302], [6.537, 6.419, 3.705], [10.369, 14.921, 10.774], [11.502, 10.443, 0.187], [14.541, 9.672, 13.965], [4.738, 12.563, 6.99], [14.879, 1.851, 3.016], [2.274, 10.072, 0.875]], "Sb": [[12.044, 11.69, 3.858], [0.194, 10.896, 9.22], [10.358, 5.151, 6.173], [6.923, 9.014, 9.652], [13.681, 1.317, 10.069], [14.061, 4.344, 7.286], [6.356, 14.348, 11.033], [11.42, 6.111, 9.691], [7.344, 14.172, 4.044], [11.847, 5.208, 14.187], [4.99, 1.569, 6.386], [5.932, 0.099, 14.588]], "Se": [[7.056, 3.16, 6.644], [9.182, 10.069, 0.125], [0.495, 8.344, 0.578], [3.516, 2.504, 0.473], [7.077, 11.619, 9.133], [12.808, 9.888, 9.459], [10.237, 12.009, 7.328], [14.622, 13.828, 10.541], [12.746, 9.798, 5.531], [2.715, 13.874, 1.436], [5.216, 5.298, 13.882], [14.173, 12.715, 7.566], [8.3, 1.051, 10.614], [12.009, 6.887, 7.257], [12.087, 3.185, 5.993], [12.551, 9.74, 2.207], [14.713, 11.957, 14.644], [10.307, 12.597, 11.33], [12.312, 9.031, 13.505], [5.678, 10.911, 5.389], [0.768, 9.33, 11.96], [15.013, 0.743, 0.9], [7.097, 13.201, 13.305], [13.335, 4.322, 9.828], [4.768, 0.896, 12.428], [9.617, 9.143, 10.133], [2.016, 1.95, 3.999], [3.115, 13.503, 5.378], [0.351, 4.657, 0.432]], "Te": [[11.088, 14.865, 2.468], [6.846, 14.414, 6.821], [6.33, 8.66, 2.318], [1.76, 10.152, 3.574], [11.501, 0.528, 8.538], [6.927, 7.204, 6.186], [9.387, 4.435, 8.751], [3.659, 9.024, 9.742], [12.221, 12.896, 14.716], [0.816, 5.812, 5.06], [6.863, 9.372, 12.438], [8.671, 5.891, 12.003], [3.954, 7.88, 0.885], [11.852, 0.891, 12.725], [9.21, 14.073, 0.516], [3.389, 4.511, 6.494], [9.43, 1.015, 4.371], [2.539, 14.964, 9.254], [4.852, 12.503, 1.787], [13.61, 6.204, 3.589], [2.993, 12.209, 12.748], [0.683, 14.486, 12.782], [0.126, 6.89, 11.549], [8.856, 9.173, 4.115], [0.43, 8.583, 7.625], [11.547, 3.4, 1.272], [1.242, 2.193, 12.289], [4.536, 4.825, 3.399], [8.691, 11.642, 2.056], [10.233, 7.181, 2.844], [8.506, 4.956, 2.931], [1.992, 4.573, 8.933], [5.875, 1.378, 3.107], [7.942, 2.162, 14.645], [6.684, 3.712, 12.661], [4.739, 1.611, 9.219], [3.067, 8.865, 6.975], [5.957, 5.583, 9.811], [13.498, 0.313, 4.615], [2.643, 5.836, 12.601], [4.151, 9.553, 12.863], [3.585, 12.443, 9.933], [14.575, 13.009, 3.575], [2.934, 7.24, 3.554], [10.631, 3.494, 12.244], [0.333, 1.827, 7.657], [9.383, 6.612, 14.532]]}}, "structure_relaxed_by_dft": {"cubic_cell_side_angstrom": 15.134, "positions_angstrom": {"Ge": [[14.048, 4.019, 2.253], [5.911, 5.123, 7.178], [3.692, 6.332, 10.383], [9.391, 11.435, 9.578], [3.854, 11.753, 4.294], [1.242, 2.468, 15.026], [12.441, 11.197, 7.624], [3.41, 0.99, 2.39], [6.62, 6.439, 3.666], [10.428, 14.997, 10.695], [11.503, 10.476, 0.288], [14.592, 9.721, 14.186], [4.736, 12.661, 7.233], [14.972, 1.84, 3.072], [2.196, 10.178, 0.903]], "Sb": [[12.058, 11.731, 3.969], [0.189, 10.781, 9.488], [10.371, 5.166, 6.144], [6.927, 9.011, 9.703], [13.77, 1.245, 9.694], [14.064, 4.486, 7.135], [6.301, 14.563, 10.923], [11.463, 6.014, 9.71], [7.381, 14.344, 4.058], [12.135, 5.118, 14.109], [4.984, 1.57, 6.484], [6.01, 15.062, 14.559]], "Se": [[7.081, 3.136, 6.544], [9.169, 10.173, 0.147], [0.504, 8.36, 0.64], [3.56, 2.398, 0.471], [7.044, 11.682, 9.305], [12.834, 9.973, 9.611], [10.208, 11.962, 7.399], [14.572, 13.785, 9.792], [12.948, 9.946, 5.684], [2.705, 13.955, 1.637], [5.334, 5.256, 14.09], [14.257, 12.821, 7.561], [8.393, 1.076, 10.563], [12.005, 6.889, 7.276], [12.145, 3.2, 5.916], [12.53, 9.757, 2.322], [14.737, 11.945, 15.059], [10.404, 12.682, 11.322], [12.376, 9.005, 13.759], [5.608, 10.93, 5.648], [0.774, 9.41, 12.137], [0.013, 0.711, 0.966], [7.043, 13.22, 13.076], [13.483, 4.34, 9.677], [4.783, 0.934, 12.501], [9.642, 9.149, 10.137], [2.011, 2.036, 4.044], [3.018, 13.506, 5.63], [0.501, 4.631, 0.567]], "Te": [[11.115, 14.991, 2.446], [6.868, 14.511, 6.858], [6.365, 8.777, 2.423], [1.835, 10.175, 3.627], [11.384, 0.604, 8.389], [7.127, 7.167, 6.162], [9.479, 4.297, 8.698], [3.746, 8.999, 10.15], [12.303, 12.876, 14.824], [0.947, 6.16, 4.996], [7.246, 9.192, 12.506], [8.72, 5.629, 12.059], [4.114, 8.186, 0.537], [11.979, 0.722, 12.66], [9.224, 14.189, 0.49], [3.429, 4.595, 6.526], [9.419, 1.166, 4.227], [2.488, 0.057, 9.22], [4.85, 12.628, 2.025], [13.751, 6.245, 3.551], [2.483, 12.954, 12.889], [0.298, 14.634, 12.703], [0.249, 6.917, 11.758], [8.889, 9.228, 4.087], [0.477, 8.549, 7.881], [11.722, 3.475, 1.218], [1.125, 2.148, 12.445], [4.603, 4.852, 3.403], [8.682, 11.801, 2.044], [10.358, 7.327, 2.749], [8.619, 5.087, 2.761], [2.046, 4.912, 8.984], [5.893, 1.436, 3.136], [8.02, 1.988, 14.676], [6.642, 3.606, 12.79], [4.653, 1.809, 9.269], [3.17, 8.99, 7.445], [6.148, 5.599, 9.765], [13.54, 0.271, 4.631], [2.725, 5.896, 12.794], [5.027, 10.13, 13.794], [3.469, 12.786, 10.229], [14.57, 13.026, 3.621], [3.075, 7.338, 3.593], [10.809, 3.371, 12.248], [0.305, 1.966, 7.447], [9.705, 6.628, 14.377]]}}, "run_times": ["melt and quench on a learned NEP in LAMMPS, and an anneal on PET-MAD-S 1.6, 6 runs (97 to 103 atoms): 808 to 1,004 s each on 4 vCPUs (AMD EPYC).", "r²SCAN+rVV10 relaxation in VASP, 6 runs (97 to 103 atoms): 776 to 1,820 s each on 16 vCPUs (AMD EPYC, Intel Xeon).", "r²SCAN response to a field in VASP, 4 runs (97 to 103 atoms): 3,823 to 5,895 s each on 16 vCPUs (AMD EPYC, Intel Xeon).", "r²SCAN+rVV10 force constants in VASP, 3 runs (97 to 103 atoms): 536 to 856 s each on 16 vCPUs (AMD EPYC, Intel Xeon).", "r²SCAN+rVV10 elastic constants in VASP, 6 runs (97 to 103 atoms): 846 to 1,676 s each on 16 vCPUs (AMD EPYC).", "HSE06 levels in VASP, 4 runs (97 to 103 atoms): 220 to 304 s each on 16 vCPUs (AMD EPYC, Intel Xeon).", "r²SCAN optical spectrum in VASP, 4 runs (97 to 103 atoms): 600 to 1,030 s each on 16 vCPUs (AMD EPYC, Intel Xeon)."]}